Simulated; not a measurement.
{"title": "Diffusion of Ag through Pd₂Si, by Pd vacancies", "series": ["Ag in silicides, on a metal's site", "Guests in Pd₂Si, on the Pd site"], "method": "Plane-wave PAW DFT in our DFT code, in a neutral periodic cell of the ideal crystal, of fixed size, at 0 K, with no zero-point energy or spin–orbit coupling. The learned potential PET-OMat-S 1.0 proposed starting structures, and gives none of the values. r²SCAN relaxed them with quicker settings: a 2×2×2 k-mesh, a smearing of 0.2 eV, coarser grids, larger cores for a host's late metals, and plane waves that fade out around 390 eV. r²SCAN's energies are single points at those structures, on a 6×6×5 mesh (interpolated from a coarser one) with that cutoff at 450 eV and a search for lower electronic and magnetic states, and are extrapolated from a smearing of 0.1 eV to none. PBEsol, RPBE and optB86b-vdW gave single points on the coarse mesh, with spin only where r²SCAN has moments and with those structures stretched to each one's own lattice, and take r²SCAN's correction for the mesh.", "search": "The potential found 22 forms and tried 93 paths between them. r²SCAN then made 17 relaxations, screened the saddles that could matter by single points, and made 16 climbing-image elastic bands, from bent starts. No saddle's vibrations were calculated. The search allows one vacancy, within 5.1 Å of the guest, and at most one host atom on a wrong site, so it leaves out clusters of vacancies. This is diffusion through the perfect lattice, while in a real film grain boundaries are often much faster.", "definitions": "The migration barrier is the highest saddle of the lowest path found on which the guest can travel without end, over the defect's lowest form. The pair has to travel as a whole, so the vacancy must also get round the guest, or leave it and come back. A binding energy is positive where the two attract. The activation energies are the highest saddle over the lone guest on its site, with and without the cost of making the vacancy, and hold at low temperature while few guests are paired. But where a vacancy costs less than the binding energy, most guests on these sites are paired in equilibrium, so the one with equilibrium vacancies counts from the pair, and equals the migration barrier. Clusters aren't allowed for. A guest that prefers another sort of site has to pay that difference too. A removed host atom goes to a reservoir at either of two limits. Each is where the host meets that pure element (face-centred cubic Pd; diamond-cubic Si) or, if that comes first, where the other element's vacancies cost nothing. Each method has its own limits, which are named as in r²SCAN. These are outer bounds, which ignore antisites, the host's other compounds and any that the guest would form. A relaxation volume is by how much the defect would swell the crystal at a fixed shape (which the bulk modulus also assumes), and directions are on the conventional cell's three axes.", "known_errors": "Against measurements, the main method's activation energies with equilibrium vacancies, taken at a pure element's chemical potential or midway between the two and not at these records' narrower limits, were 51% off on average (2.25 eV, and at worst 101% too high, for Mo in MoSi₂) for 10 cases in TiC, ZrC, NbC, NiAl, MoSi₂, TiSi₂, CoSi₂ and TiN, and 9 were too high. That misses our mark for the values. The other functionals erred alike. The cell's size and the search's limits explain a part. The rest, which wasn't tested, is probably that real samples are off stoichiometry, and diffuse by clusters of defects or along boundaries. So diffusion in a real film may be many decades faster. The barrier wasn't checked apart from the other terms. In tests, a final mesh 1.6 times as dense moved 9 barriers by 0.01 eV on average (0.4% of their size, and 0.03 eV at most), and 21 vacancies' formation energies by 0.03 eV on average (1.4% of their size, and 0.13 eV at most). Cells of twice the size moved 14 barriers by 0.09 eV on average (3.0% of their size, and 0.39 eV at most), and 12 vacancies' formation energies by 0.07 eV on average (2.3% of their size, and 0.29 eV at most). VASP in our DFT code's place moved 7 barriers by 0.01 eV on average (0.3% of their size, and 0.02 eV at most), and 4 vacancies' formation energies by 0.01 eV on average (0.3% of their size, and 0.02 eV at most). The search can miss a lower path or form. Of 53 routes that a test searched again, twice as hard and with other potentials, 4 ended with a saddle or a resting form over 0.1 eV lower, and 2 with one that much higher, by up to 23% of the barrier. Binding energies are less sure in proportion. The denser mesh moved 7 of them by 0.03 eV on average (9% of their size, and 0.06 eV at most), and the larger cells moved 10 by 0.04 eV (10%, and 0.14 eV at most).", "host": {"name": "Pd₂Si", "structure": "Fe₂P type", "space_group": "P-62m (189)", "r²SCAN lattice constants, Å": [6.468, 6.468, 3.505], "r²SCAN bulk modulus, GPa": 194, "supercell": "108 sites, at least 11.2 Å from their images", "formation energy, eV per atom": {"r²SCAN": -0.69, "PBEsol": -0.76, "RPBE": -0.66, "optB86b-vdW": -0.67}, "r²SCAN mean Bader charges, e": {"Pd": -0.38, "Si": 0.77}, "r²SCAN chemical potentials, in eV from the pure elements'": {"Pd-rich": {"Pd": 0.0, "Si": -2.08}, "Si-rich": {"Pd": -1.04, "Si": 0.0}}}, "values": {"migration barrier, eV": {"r²SCAN": 1.22, "PBEsol": 1.49, "RPBE": 1.1, "optB86b-vdW": 1.38}, "vacancy's formation energy, eV": {"against pure Pd": {"r²SCAN": 1.57, "PBEsol": 1.71, "RPBE": 1.44, "optB86b-vdW": 1.64}, "Pd-rich": {"r²SCAN": 1.57, "PBEsol": 1.71, "RPBE": 1.44, "optB86b-vdW": 1.64}, "Si-rich": {"r²SCAN": 0.54, "PBEsol": 0.57, "RPBE": 0.45}}, "activation energy with equilibrium vacancies, eV": {"Pd-rich": {"r²SCAN": 2.78, "PBEsol": 3.15, "RPBE": 2.53, "optB86b-vdW": 2.92}, "Si-rich": {"r²SCAN": 1.74, "PBEsol": 2.0, "RPBE": 1.54, "optB86b-vdW": 1.91}}, "binding energy of the lowest pair, eV": {"r²SCAN": 0.02, "PBEsol": 0.06, "RPBE": 0.01, "optB86b-vdW": 0.09}, "activation energy at a fixed concentration of vacancies, eV": {"r²SCAN": 1.2, "PBEsol": 1.43, "RPBE": 1.09, "optB86b-vdW": 1.29}, "the path's highest hop that moves the guest": {"in which": "the guest moves 3.32 Å", "its top over the lowest pair, eV": {"r²SCAN": 0.34, "PBEsol": 0.62, "RPBE": 0.28, "optB86b-vdW": 0.57}}, "directions": "That barrier is for travel in all three dimensions."}, "rates": {"about": "Each is log₁₀ of a rate in s⁻¹, as ν exp(−E/kT) with that functional's energy. ν is 2.2 THz, the frequency in a sine-shaped well of the limiting hop's r²SCAN height, length and mass. That leaves out the entropy and the number of equivalent hops, which can add two or more decades, and an error of 0.1 eV is 0.75 decades at 400 °C.", "one pair's passages over the highest saddle": {"100 °C": {"r²SCAN": -4.2, "PBEsol": -7.8, "RPBE": -2.4, "optB86b-vdW": -6.3}, "400 °C": {"r²SCAN": 3.2, "PBEsol": 1.2, "RPBE": 4.1, "optB86b-vdW": 2.0}, "800 °C": {"r²SCAN": 6.6, "PBEsol": 5.3, "RPBE": 7.2, "optB86b-vdW": 5.9}}}, "the lowest form, in r²SCAN": {"form": "The guest is on a site of Pd, 0.05 Å from its centre. Empty site: Pd (4.7 Å from the guest).", "guest's nearest atoms' distances, Å": {"Si": [2.68, 2.78, 2.79, 2.79, 2.79], "Pd": [2.78, 2.78, 2.84, 2.85, 2.85, 2.85, 3.31, 3.35, 3.39, 3.45, 3.48]}, "guest's Bader charge, e": 0.12, "guest's Bader volume, Å³": 15.3, "guest's moment, μB": 0.0, "relaxation volume, Å³": -3.6, "atoms around the guest (x y z from it, Å)": "Si -2.68 -0.01 -0.01; Si 0.68 -1.96 -1.85; Pd 2.14 0.01 -1.77; Pd 2.14 -0.02 1.77; Si 0.66 1.91 -1.93; Si 0.67 -1.96 1.87; Si 0.72 1.97 1.85; Pd -1.73 1.46 1.71; Pd -1.71 -1.50 1.71; Pd -1.72 1.48 -1.73; Pd -1.71 -1.50 -1.71; Pd -0.36 3.29 0.09; Pd 2.53 -2.20 0.00; Pd 2.53 2.26 0.12; Pd -0.52 -3.41 0.01; Pd -0.06 0.00 3.48"}, "the highest saddle, in r²SCAN": {"on a hop in which": "an atom of Pd moves 3.31 Å", "that atom's nearest atoms' distances, Å": {"Si": [2.33, 2.38], "Pd": [2.71, 2.77, 2.77, 3.0]}, "guest's nearest atoms' distances, Å": {"Si": [2.57, 2.68, 2.68, 2.68, 2.89], "Pd": [2.78, 2.79, 2.79, 2.8, 2.87, 2.88, 3.18, 3.27]}, "guest's Bader charge, e": 0.04, "guest's Bader volume, Å³": 15.2, "guest's moment, μB": 0.0, "relaxation volume, Å³": 6.4, "atoms around the guest (x y z from it, Å)": "Si 0.69 -2.11 -1.30; Si 0.70 1.78 -1.87; Si -2.68 -0.10 -0.02; Si 0.70 1.78 1.88; Pd -1.70 1.34 1.74; Pd -1.67 1.29 -1.82; Pd 2.10 -0.23 -1.83; Pd 2.16 -0.18 1.76; Pd -1.69 -1.63 -1.66; Pd -1.69 -1.63 1.67; Si 0.67 -2.06 1.92; Pd 2.48 1.99 -0.02; Pd -0.56 3.22 -0.05"}, "path": {"about": "Energies here are r²SCAN's with the quicker settings, over form A, which is the lowest with the final ones. These hops can be repeated without end, and each round advances the guest by 3.23 Å along [1 1 0] on average.", "forms": {"A": {"energy, eV": 0.0, "form": "The guest is on a site of Pd, 0.05 Å from its centre. Empty site: Pd (4.7 Å from the guest)."}, "B": {"energy, eV": 0.01, "form": "The guest is on a site of Pd, 0.13 Å from its centre. Empty site: Pd (3.3 Å from the guest)."}, "C": {"energy, eV": 0.03, "form": "The guest is on a site of Pd, 0.09 Å from its centre. Empty site: Pd (3.4 Å from the guest)."}, "D": {"energy, eV": 0.11, "form": "The guest is on a site of Pd, 0.19 Å from its centre. Empty site: Pd (2.7 Å from the guest)."}, "E": {"energy, eV": 0.07, "form": "The guest is on a site of Pd, 0.03 Å from its centre. Empty site: Pd (4.9 Å from the guest)."}, "F": {"energy, eV": 0.06, "form": "The guest is on a site of Pd, 0.04 Å from its centre. Empty site: Pd (3.5 Å from the guest)."}}, "hops": [{"from": "A", "to": "B", "in which": "an atom of Pd moves 2.63 Å", "top, eV": 0.75}, {"from": "B", "to": "C", "in which": "the guest moves 3.32 Å", "top, eV": 0.39}, {"from": "C", "to": "D", "in which": "an atom of Pd moves 2.55 Å", "top, eV": 0.83}, {"from": "D", "to": "E", "in which": "an atom of Pd moves 2.65 Å", "top, eV": 0.91}, {"from": "E", "to": "F", "in which": "an atom of Pd moves 3.31 Å", "top, eV": 1.24}, {"from": "F", "to": "E", "in which": "an atom of Pd moves 3.31 Å", "top, eV": 1.24}, {"from": "E", "to": "D", "in which": "an atom of Pd moves 2.65 Å", "top, eV": 0.91}, {"from": "D", "to": "C", "in which": "an atom of Pd moves 2.55 Å", "top, eV": 0.83}, {"from": "C", "to": "B", "in which": "an atom of Pd moves 3.14 Å", "top, eV": 0.95}, {"from": "B", "to": "A", "in which": "an atom of Pd moves 2.63 Å", "top, eV": 0.75}]}, "run_times": ["r²SCAN relaxation of the perfect supercell, in our DFT code (108 atoms): 83 s on 16 vCPUs (AMD EPYC).", "r²SCAN single points at the full cutoff, on the fine mesh with a search for lower electronic states, and on the coarse mesh, in our DFT code, 10 runs (107 to 108 atoms): 28 to 32 s each on one H100.", "single points in PBEsol, RPBE, optB86b-vdW, in our DFT code, 4 runs (107 to 108 atoms): 11 to 49 s each on one H100.", "relaxations of a reference crystal or molecule in each functional, in our DFT code, 8 runs (1 to 9 atoms): 6 to 83 s each on 8 vCPUs (AMD EPYC, Intel Xeon).", "a search for forms and paths with the learned potential PET-OMat-S 1.0, which only proposes structures (107 atoms): 818 s on 8 vCPUs (AMD EPYC).", "a stretch of the search for the lowest path, which is many r²SCAN relaxations and elastic bands, in our DFT code (107 atoms): 296 s on one H100.", "a search for single sites' forms with the learned potential PET-OMat-S 1.0, which only proposes structures, 2 runs (107 to 108 atoms): 209 to 696 s each on 4 vCPUs (AMD EPYC, Intel Xeon).", "r²SCAN relaxations of one site, in our DFT code, 2 runs (107 to 108 atoms): 242 to 579 s each on 8 vCPUs (Intel Xeon)."]}